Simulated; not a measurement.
{"formula": "IrPS", "space_group": "P2_13", "property": "point defect", "of": {"defect": "P vacancy"}, "method": {"name": "r²SCAN supercell at one k-point, searched from several starting structures in PBEsol, corrected for its size, and set against HSE06's band edges", "program": "VASP 6.6.1, with our DFT code for the band edges and the permittivity, and pydefect 0.10.1 for the correction"}, "notes": ["The remaining notes are on the crystal's structure and ground state.", "The gap in r²SCAN is typically 20 to 30% too narrow, by our tests."], "caution": "Some of these results are doubtful; see the notes after them.", "structure": {"cell": {"a": 5.667}, "sites": [["Ir", "4a", 0.2562, 0.2562, 0.2562], ["P", "4a", 0.8616, 0.8616, 0.8616], ["S", "4a", 0.64, 0.64, 0.64]], "relaxed_in": "r²SCAN", "starting_structure": "a calculated one from the Materials Project"}, "values": {"host_band_gap_eV": 2.71, "stable_charges": [1, 0, -1, -2], "transition_levels": [{"charges": "+1/0", "above_valence_band_eV": 1.17, "below_conduction_band_eV": 1.54}, {"charges": "0/-1", "above_valence_band_eV": 1.57, "below_conduction_band_eV": 1.14}, {"charges": "-1/-2", "above_valence_band_eV": 2.13, "below_conduction_band_eV": 0.58}], "formation_energy_with_fermi_level_at_valence_band_top_eV": {"+1": 2.04, "0": 3.22, "-1": 4.79, "-2": 6.92, "-3": 9.64}, "formation_energy_with_fermi_level_in_mid_gap_eV": 3.22, "growth_for_these_energies": {"favours_the_defect": "most", "chemical_potentials_from_elements_at_0_K_eV": {"P": -1.77}, "in_equilibrium_with": ["elemental Ir", "solid Ir₂S₃ from the Materials Project"]}, "opposite_growth": {"chemical_potentials_from_elements_at_0_K_eV": {"P": -0.28}, "in_equilibrium_with": ["solid IrP₃ from the Materials Project", "solid P₄S₉ from the Materials Project"], "adds_to_formation_energy_eV": 1.49}, "unpaired_electrons": {"+1": 0, "0": 1, "-1": 0, "-2": 1}, "capture_of_a_carrier": {"charge_before": 1, "captures": "electron", "zero_phonon_line_eV": 1.54, "relaxation_energy_eV": 0.1, "mean_phonon_energy_meV": null, "huang_rhys_factor": null, "classical_barrier_to_nonradiative_capture_eV": null, "emission_peak_if_radiative_eV": 1.45, "emission_width_at_300_K_eV": 0.17}}, "ground_state": {"method": "r²SCAN", "program": "our DFT code", "energy_above_hull_meV_per_atom": 14, "magnetic_order": "none"}, "notes_on_the_results": {"notes": ["Charges from +3 to −3 were calculated, in a supercell of 48 atoms whose images lie 9.8 Å apart. There, at one mean-value k-point, away from Γ, VASP relaxed 20 defect structures with PBEsol, and then, with r²SCAN, the best at each charge that the defect held. A relaxation stops, often at its first step in the second functional, once it is predicted to gain under 4 meV more in the first or 8 meV in the second, and that gain is counted. One that runs out of steps may have up to 50 meV left. The size correction (after Kumagai and Oba) uses a static permittivity of 15.6.", "Aligned by the mean electrostatic potential, HSE06's valence-band top lies 0.39 eV below r²SCAN's, and its conduction-band bottom 0.19 eV above r²SCAN's, whose gap is 2.13 eV with the supercell's settings. These values leave out spin–orbit coupling, which narrows the ground state's gap by 0.06 eV. Unless it is said below, a deep level stays put while those edges move, so its depth changes by that edge's shift.", "At a charge of +1, its nearest S (at first 2.18 Å away) moves about 0.3 Å inwards, and its 3 nearest Ir (at first 2.34 Å away) move about 0.1 Å outwards. At a charge of 0, with one unpaired electron and 66% of the atoms' spin on three Ir and one S, its nearest S (at first 2.18 Å away) moves about 0.2 Å inwards, and its 3 nearest Ir (at first 2.34 Å away) move about 0.05 Å outwards. At a charge of −1, its nearest S (at first 2.18 Å away) moves about 0.15 Å inwards, and its 3 nearest Ir (at first 2.34 Å away) move about 0.05 Å outwards. At a charge of −2, with one unpaired electron and 73% of the atoms' spin on three Ir, its nearest S (at first 2.18 Å away) moves about 0.15 Å inwards, and its 3 nearest Ir (at first 2.34 Å away) move about 0.05 Å outwards.", "At a charge of +1 the defect can capture an electron from the conduction-band bottom, which frees 1.54 eV. The atoms then move, by 1.3 amu^½ Å in mass-weighted distance, and give 0.10 eV to phonons, so the emission peaks at 1.45 eV. Of that relaxation, 0.02 eV is the correction for the cell's size, mostly for the ions' polarisation beyond it. The motion and its forces are only those within the cell. They relax too little within the cell for the phonons' energy to be told from noise, but by a classical estimate the band is 0.17 eV wide at half its height at 300 K. As it came, that energy is 29 meV, for a Huang–Rhys factor of 3.2, which is only for information. The two states' parabolas cross 5.5 eV up, which is the classical barrier to capture without light. Any error in HSE06's gap passes into these energies. With so little relaxation the barrier can't be told from noise either. In our tests in GaN, this method's emission peaks were 0.15 to 0.9 eV too low.", "These numbers aren't settled, and are only for information. With the Fermi level at the valence-band top, the formation energy came out at 2.22 eV at a charge of +3 and 2.47 eV at +2.", "The size correction reaches 1.9 eV, so the energy at a charge of −3 is less sure. In such a compound of Ir, HSE06's gap may be too wide as well as too narrow, and the levels' depths err with it. The edges' error also passes into the formation energies of charged states, and of those with a shallow or localised carrier.", "The remaining notes are on the crystal's structure and ground state.", "The crystal lies 14 meV per atom above another structure of this formula, one built by analogy with a form of IrSbS, in space group Pca2_1."], "on_the_method": {"known_error": "This sort of defect wasn't checked systematically, but donors' levels deeper than 0.1 eV were 0.4 eV from measured ones on average, and anion vacancies' 0.6 eV; formation energies were 0.5 eV off for Schottky and Frenkel pairs, nearly all in halides, and a like calculation of neutral oxygen vacancies was 0.8 eV off."}}, "run_times": {"this_property": ["Our DFT code, r²SCAN single point (12 atoms, 54 k-points): 9 s on 4 vCPUs (Intel Xeon).", "Our DFT code, HSE06 single point with band energies (12 atoms, 54 k-points, bands at 5 k-points): 49 s on 16 vCPUs (AMD EPYC).", "Our DFT code, r²SCAN single point with band energies (12 atoms, 5×5×5 k-mesh, bands at 4 k-points): 8 s on 4 vCPUs (Intel Xeon).", "Our DFT code, r²SCAN DFPT Γ-point phonons, permittivity and Born charges with their ground state (12 atoms, 5×5×5 k-mesh, further k-points of its own for the field's response): 25 s on 16 vCPUs (AMD EPYC).", "pydefect, finite-size charge corrections, 25 runs: 2 to 3 s each on 4 vCPUs (AMD EPYC), summing to 60 s.", "Its runs, timed or not, include those on the perfect crystal, and any on an element, but not those behind its hull of competing phases."]}}